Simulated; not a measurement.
{"formula": "Ba3CaPd", "space_group": "Pm-3m", "property": "electric field gradients and quadrupole couplings", "method": {"name": "r²SCAN", "program": "dft", "known_error": "In our tests on 74 crystals, 83 quadrupole couplings of various elements lay typically 10% from the measured ones, and within 25% four times in five, though small ones can be far off."}, "notes": ["The gradients are for atoms at rest. Vzz is the tensor's principal value of largest size. A coupling is the size of eQVzz/h, for the isotope's tabulated quadrupole moment Q (Stone, IAEA, INDC(NDS)-0833, 2021)."], "structure": {"cell": {"a": 6.328}, "sites": [["Ba", "3c", 0, 0.5, 0.5], ["Ca", "1a", 0, 0, 0], ["Pd", "1b", 0.5, 0.5, 0.5]], "relaxed_in": "r²SCAN", "starting_structure": "a calculated one from the Alexandria database"}, "values": {"sites": {"Ba": {"Vzz_1e21_V_per_m2": -6.88, "asymmetry": 0.0, "Vzz_axis": "along ⟨100⟩ (towards a neighbouring Pd)", "isotope": "137Ba", "quadrupole_coupling_size_MHz": 39.2, "highest_NQR_line_MHz": 19.6}, "Ca": {"Vzz_1e21_V_per_m2": 0.0}, "Pd": {"Vzz_1e21_V_per_m2": 0.0}}}, "ground_state": {"method": "r²SCAN", "program": "dft", "energy_above_hull_meV_per_atom": 58, "magnetic_order": "none"}, "notes_on_the_results": {"notes": ["Among the atoms of Ba, Vzz lies along 3 different directions."]}, "run_times": {"this_property": ["r²SCAN single point with electric field gradients, 2 runs (5 atoms): 10 s (686 k-points) and 15 s (1,458 k-points) on 4 vCPUs (AMD EPYC)."]}}